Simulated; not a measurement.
{"formula": "CeCuS2", "space_group": "P2_1/c", "property": "lattice thermal conductivity", "of": {"temperature_K": 300}, "method": {"name": "the phonons' Boltzmann equation with three-phonon, four-phonon and isotope scattering but none by spins, and wave-like tunnelling between branches, on forces from r²SCAN", "program": "The DFT code, phono3py 4.13 and FourPhonon 1.3, with our own scripts for the force constants", "known_error": "In our test of r²SCAN near 300 K on 7 crystals with such strongly damped phonons, it was typically a factor of 1.4 from the measured value, and mostly too low. None of those was a metal or a magnet, or held hydrogen."}, "notes": ["The conductivity is a mean over directions, for the perfect lattice as it is at 0 K, whether or not that survives to this temperature.", "The force constants were fitted to the forces in 86 randomly displaced supercells, with Born charges found by perturbation theory with PBEsol+U, on the crystal as relaxed in that, with a U of 4 eV on Ce.", "The forces are those of the ferromagnetic state that was calculated, at 0 K. Heat that the spins carry is left out, and so is their scattering of phonons. That scattering would lower the lattice's part, above all where the spins are disordered. In our test at 300 K, MnF₂, MnO and MnTe, and NiO and Fe₂O₃ with a U, came out at 0.7 to 1.4 times their measured conductivities, but Cr₂O₃ at 3.4 times.", "The strongest bonds set the cubic forces' share, which says little of a loosely held atom.", "The carriers' medians are weighted by the heat that each mode carries, and that of the free path needn't be the product of the other two. These medians follow whichever modes still carry the heat, so more scattering can raise them.", "Branches are counted from the lowest at each wavevector.", "The phonons' mesh has 441 wavevectors, and a listed mode's share of the heat is that of all its equivalent wavevectors together. The modes nearest Γ also stand for the longer waves that the mesh misses, so their shares, and those of the lowest frequencies, depend on the mesh. The four-phonon rates are sampled at random, so the lifetime and share of a mode that is scattered mostly that way can be far off.", "Tunnelling between branches is in the conductivity, and is left out of the shares of the heat and of the medians.", "The heat capacity and the diffusivity too are the vibrations' alone.", "Wavevectors q are in the reciprocal axes of the conventional cell.", "The remaining notes are on the crystal's structure and ground state.", "A real form can lie above another if it is made at high pressure or temperature. DFT can also misrank two forms, as r²SCAN puts rutile above anatase, and hcp Co above bcc.", "r²SCAN leaves the 4f electron of trivalent Ce at the Fermi level, which can make an insulator a metal. A partly filled 4f shell has several states in r²SCAN, and a calculation can end in one that is up to 0.1 eV per atom above the lowest.", "Beside the open 4f shell of trivalent Ce, Eu or Yb, the gap in r²SCAN usually opens at the 4f levels, and was 4 to 8 times too narrow in our tests on five oxides.", "r²SCAN can choose the wrong magnetic order, or give one to a crystal that really has none."], "caution": "Some of these results are doubtful; see the notes after them.", "values": {"conductivity_W_per_m_K": 1.1, "conductivity_by_axis_W_per_m_K": {"a": 1.1, "b": 1.1, "c": 1.1}, "isotopically_pure_conductivity_W_per_m_K": 1.1, "conductivity_in_100_nm_grains_W_per_m_K": 0.89, "conductivity_by_axis_within_one_100_nm_grain_W_per_m_K": {"a": 0.81, "b": 0.96, "c": 0.9}, "frequency_below_which_heat_is_carried_in_100_nm_grains_cm-1": {"50%": 43, "90%": 149}, "percent_of_heat_by_the_lowest_three_branches_in_100_nm_grains": 63, "lattice_thermal_diffusivity_mm2_per_s": 0.58, "isochoric_heat_capacity_MJ_per_m3_K": 1.92, "heat_carriers": {"median_free_path_nm": 24, "median_speed_km_per_s": 2.4, "median_lifetime_ps": 7.1, "percent_of_heat_capacity_that_carries_half_the_heat": 0.34}, "frequency_below_which_heat_is_carried_cm-1": {"50%": 36, "90%": 122}, "percent_of_heat_by_frequency_cm-1": {"0 to 25": 28, "25 to 50": 40, "50 to 75": 5, "75 to 100": 11, "100 to 125": 5, "125 to 150": 2, "150 to 175": 0, "175 to 200": 0, "200 to 225": 1, "225 to 250": 3, "over 250": 2}, "percent_of_heat_by_branch": {"1": 29, "2": 30, "3": 13, "4": 1, "5": 0, "6": 0, "7 to 48": 27}, "modes_that_carry_the_most_heat": [{"branch": 3, "at": "q = (1/9, 0, 0)", "equivalent_wavevectors": 2, "frequency_cm-1": 25, "speed_km_per_s": 4.2, "lifetime_ps": 25, "percent_of_heat": 4.7}, {"branch": 2, "at": "q = (0, 1/7, 1/7)", "equivalent_wavevectors": 4, "frequency_cm-1": 27, "speed_km_per_s": 2.7, "lifetime_ps": 28, "percent_of_heat": 4.5}, {"branch": 1, "at": "q = (0, 0, 1/7)", "equivalent_wavevectors": 2, "frequency_cm-1": 18, "speed_km_per_s": 2.6, "lifetime_ps": 50, "percent_of_heat": 4.5}, {"branch": 1, "at": "q = (1/9, 0, 0)", "equivalent_wavevectors": 2, "frequency_cm-1": 14, "speed_km_per_s": 2.5, "lifetime_ps": 64, "percent_of_heat": 4.3}, {"branch": 2, "at": "q = (1/9, 0, 0)", "equivalent_wavevectors": 2, "frequency_cm-1": 17, "speed_km_per_s": 2.9, "lifetime_ps": 37, "percent_of_heat": 3.3}, {"branch": 2, "at": "q = (0, 1/7, 0)", "equivalent_wavevectors": 2, "frequency_cm-1": 20, "speed_km_per_s": 3.0, "lifetime_ps": 28, "percent_of_heat": 3.1}, {"branch": 2, "at": "q = (1/9, 1/7, −1/7)", "equivalent_wavevectors": 4, "frequency_cm-1": 29, "speed_km_per_s": 2.5, "lifetime_ps": 20, "percent_of_heat": 2.6}, {"branch": 3, "at": "q = (1/9, 1/7, 0)", "equivalent_wavevectors": 4, "frequency_cm-1": 43, "speed_km_per_s": 4.5, "lifetime_ps": 6.1, "percent_of_heat": 2.6}], "heat_capacity_weighted_anharmonic_linewidth_percent_of_frequency": 6.6, "that_linewidth_without_four_phonon_scattering_percent": 4.0, "cubic_forces_at_classical_thermal_displacements_percent_of_harmonic": 21, "four_phonon_percent_of_heat_carrying_phonons_scattering": 25, "tunnelling_percent_of_conductivity": 23}, "structure": {"cell": {"a": 6.567, "b": 7.232, "c": 6.875, "beta": 98.09}, "sites": [["Ce", "4e", 0.1907, 0.0533, 0.3038], ["Cu", "4e", 0.4241, 0.66, 0.4493], ["S", "4e", 0.0897, 0.7257, 0.4981], ["S", "4e", 0.4151, 0.1171, 0.7229]], "relaxed_in": "r²SCAN", "starting_structure": "a measured one from the Crystallography Open Database"}, "ground_state": {"method": "r²SCAN", "program": "dft", "energy_above_hull_meV_per_atom": 8, "magnetic_order": "ferromagnetic", "kind_of_order_is_decided_in_this_method": false}, "notes_on_the_results": {"notes": ["The conductivity would be 37% higher without four-phonon scattering, and unchanged in the relaxation-time approximation.", "Our own correction for the longest sound waves, which phono3py's mesh samples poorly, gives 14% of the conductivity.", "The grains' walls are taken to scatter every phonon. The conductivity in grains includes 0.25 W/(m K) of tunnelling, which was calculated again with the walls' scattering added to the modes' widths. The values by axis within one grain include tunnelling.", "Tunnelling isn't calculated again for the mean values without four-phonon scattering and with one isotope of each element, but is held at 0.25 W/(m K).", "By the fitted force constants, the lowest optical mode at Γ is 52 cm⁻¹, with 92% of its kinetic energy on Cu; and the lowest mode of the waves that double the cell, at q = (1/2, 0, 0), is 49 cm⁻¹, with 58% of its kinetic energy on Cu and 35% on Ce. A mode can be low because its atoms are heavy, so these shares needn't show which atom is held most loosely.", "At 300 K its phonons are strongly damped. Heat then also shifts their frequencies, which is left out, and can change the value by a third or more.", "The fitted force constants give no imaginary phonon.", "Its stability wasn't tested further by a spectrum from frozen waves.", "The remaining notes are on the crystal's structure and ground state.", "The crystal lies 8 meV per atom above another structure of this formula, one from Alexandria in space group Pnma.", "The magnetic order is undecided, since the lowest states are too close to rank with confidence.", "The gap depends on the order: in r²SCAN and on the same k-points, another state, with opposed spins and no net moment, has a gap that is 0.11 eV wider."]}, "run_times": {"this_property": ["Drawing of randomly displaced supercells: 2 s on 4 vCPUs (AMD EPYC).", "r²SCAN single point, 41 runs (spin-polarised): from 40 s (48 atoms, 6 k-points) to 5.5 min (80 atoms, 2×2×2 k-mesh) on 16 vCPUs, summing to 1.7 h.", "r²SCAN single point, 15 runs (spin-polarised): from 6 s (64 atoms, 6 k-points) to 11 s (80 atoms, 2×2×2 k-mesh) on one H100 GPU, summing to 2.0 min.", "r²SCAN single point, 34 runs (spin-polarised): from 2.6 min (48 atoms, 6 k-points) to 24 min (64 atoms, 4 k-points) on 4 vCPUs, summing to 4.4 h.", "PBEsol+U single point, 5 runs (16 atoms, spin-polarised): from 41 s (3×3×3 k-mesh, light settings) to 11 min (36 k-points) on 4 vCPUs (Intel Xeon), summing to 24 min.", "PBEsol+U search for the lowest filling of the orbitals, 2 runs (16 atoms, 8 k-points, spin-polarised, light settings): 64 s to 4.1 min each on 4 vCPUs (Intel Xeon 6975P-C).", "PBEsol+U relaxation (16 atoms, 36 k-points, spin-polarised, 7 steps): 10 min on 4 vCPUs (Intel Xeon 6975P-C).", "PBEsol+U single point with band energies (16 atoms, 126 k-points, bands at 88 k-points, spin-polarised): 60 s on 16 vCPUs (AMD EPYC).", "PBEsol+U single point with band energies (16 atoms, 126 k-points, bands at 5 k-points, spin-polarised): 11 s on one H100 GPU.", "PBEsol+U DFPT permittivity and Born charges with their ground state (16 atoms, 90 k-points, 384-point k-mesh for the field's response in a reduced basis, spin-polarised): 12 min on 32 vCPUs (AMD EPYC).", "phono3py and FourPhonon, phonon Boltzmann transport with three-phonon scattering and randomly sampled four-phonon processes, after a fit of force constants to given forces (16 atoms, 441 three-phonon q-points): 4.5 min on 16 vCPUs (AMD EPYC).", "Together these used 55 vCPU-hours and 2.1 min of an H100."]}}